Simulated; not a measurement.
{"formula": "CeMg", "space_group": "P4/mmm", "property": "surface energy and work function", "of": {"face": "(0 0 1)", "termination": "half a plane of Mg, with Ce at 2.05 Å beneath it as cut"}, "method": {"name": "r²SCAN on a slab", "program": "dft", "known_error": "In our r²SCAN tests on four faces of Fe and Ni, work functions were 0.25 to 1.0 eV too low, and Fe's mean surface energy matched measurement; other magnets' are untested."}, "notes": ["The slab was started in the crystal's magnetic order, and no other was tried at the face.", "Its f electrons can settle in other orbitals than the crystal's, which isn't checked directly. In our tests that moved a metal's surface energy by about 0.1 J/m², and made an oxide's far too high.", "The surface stress is rough: in our test on one face of a metal, it went from 0.8 to 1.9 N/m with the mesh and the thickness.", "The moments are sizes, for each element's outermost atoms, however deep those lie. Each is within a sphere whose radius is about 0.4 of its atom's shortest bond, so a change in that bond at the face changes the value by that alone.", "The cut leaves half of one plane on each side, and a face that ends in a whole plane can have very different values.", "The cut breaks 27.3 Ce–Mg (3.39 Å) bonds per nm², for the two new faces together.", "The slab is bare and stoichiometric. A learned potential (PET-OMat) chose its cut and starting positions, from which r²SCAN relaxed it, with its middle held. A reconstruction may have been missed, and no other thickness was tried.", "The remaining notes are on the crystal's structure and ground state.", "r²SCAN leaves the 4f electron of trivalent Ce at the Fermi level, which can make an insulator a metal. A partly filled 4f shell has several states in r²SCAN, and a calculation can end in one that is up to 0.1 eV per atom above the lowest.", "r²SCAN can give a metal moments that are too large, or that the real one lacks, and can choose the wrong order."], "caution": "Some of these results are doubtful; see the notes after them.", "values": {"surface_energy_J_per_m2": 1.01, "work_function_eV": 3.38, "tensile_surface_stress_averaged_over_directions_N_per_m": 0.7, "outer_atoms_move_out_from_slab_middle_A": {"Mg": 0.02}, "moment_within_spheres_of_topmost_atoms_μB": {"Ce": 1.34}, "their_moment_within_spheres_in_the_crystal_μB": {"Ce": 1.22}}, "structure": {"cell": {"a": 3.826, "c": 4.101}, "sites": [["Ce", "1a", 0, 0, 0], ["Mg", "1d", 0.5, 0.5, 0.5]], "relaxed_in": "r²SCAN", "starting_structure": "a calculated one from the Materials Project", "slab": {"atoms": 16, "thickness_A": 16.4, "surface_cell": {"a": 3.83, "b": 7.65, "gamma": 90.0}}}, "ground_state": {"method": "r²SCAN", "program": "dft", "energy_above_hull_meV_per_atom": 44, "magnetic_order": "antiferromagnetic"}, "notes_on_the_results": {"notes": ["Those differ slightly, which adds to the error of any difference between the runs, and can by itself fail a check.", "The remaining notes are on the crystal's structure and ground state.", "The crystal's relaxation began in space group Pm-3m with 2 atoms in the primitive cell, and didn't keep that symmetry.", "Another structure of this formula, one from the Materials Project in space group C2/m, lies 7 meV per atom below the crystal."]}, "run_times": {"this_property": ["The learned potential PET-OMat, first guess at the structure, which DFT may not use (4 atoms): 8 s on 4 vCPUs (AMD EPYC).", "The learned potential PET-OMat, screening and relaxations of candidate slabs, 3 runs (at most 96 atoms): from 34 s (1 face) to 3.8 min (12 faces) on 16 vCPUs (AMD EPYC), summing to 5.0 min.", "r²SCAN relaxation in a fixed cell (28 atoms, 20 k-points, spin-polarised, cell with vacuum, 21 steps): 16 min on 16 vCPUs (Intel Xeon).", "r²SCAN single point (28 atoms, 42 k-points, spin-polarised, cell with vacuum): 3.5 min on 16 vCPUs (AMD EPYC).", "r²SCAN single point (4 atoms, 1,764 k-points, spin-polarised): 3.7 min on 4 vCPUs (Intel Xeon).", "r²SCAN relaxation in a fixed cell, with its SCF unconverged, 2 runs (50 k-points, spin-polarised, cell with vacuum): 17 min (16 atoms) and 22 min (12 atoms, 4 steps) on 16 vCPUs (Intel Xeon).", "r²SCAN relaxation in a fixed cell, 2 runs (50 k-points, spin-polarised, cell with vacuum): 1.8 h (12 atoms, 9 steps) and 3.8 h (16 atoms, 8 steps) on 16 vCPUs (Intel Xeon).", "r²SCAN single point, 3 runs (spin-polarised): from 62 s (8 atoms, 960 k-points) to 44 min (16 atoms, 120 k-points, cell with vacuum) on 16 vCPUs, summing to 87 min.", "r²SCAN single point (4 atoms, 1,785 k-points, spin-polarised): 93 s on 4 vCPUs (Intel Xeon).", "Together these used 131 vCPU-hours.", "These runs were for 3 cuts of its faces together."]}}